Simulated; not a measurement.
{"formula": "Rb2S2", "space_group": "P-62m", "property": "point defect", "of": {"defect": "S vacancy", "site": ["S", "2e", 0, 0, 0.3228]}, "method": {"name": "HSE06 supercell at one k-point, with the atoms held where r²SCAN+rVV10 left them after a search in PBEsol, and corrected for its size", "program": "VASP 6.6.1, with our DFT code for the band gap and the permittivities, and pydefect 0.10.1 for the correction", "known_error": "Seven anion vacancies' levels were 0.5 eV from measured ones on average."}, "notes": ["Only the nearest neighbours are listed, so longer bonds may be left out.", "The remaining notes are on the crystal's structure and ground state.", "The gap in r²SCAN+rVV10 is typically 20 to 30% too narrow, by our tests."], "caution": "Some of these results are doubtful; see the notes after them.", "structure": {"cell": {"a": 8.855, "c": 5.981}, "sites": [["Rb", "3f", 0.3054, 0, 0], ["Rb", "3g", 0.6408, 0, 0.5], ["S", "2e", 0, 0, 0.3228], ["S", "4h", "1/3", "2/3", 0.1786]], "relaxed_in": "r²SCAN+rVV10", "starting_structure": "a calculated one from the Materials Project"}, "values": {"host_band_gap_eV": 2.67, "stable_charges": [0], "transition_levels": []}, "ground_state": {"method": "r²SCAN+rVV10", "program": "our DFT code", "energy_above_hull_meV_per_atom": 0, "magnetic_order": "none"}, "notes_on_the_results": {"notes": ["Charges from +2 to −2 were calculated, in a supercell of 48 atoms whose images lie 10.7 Å apart. There, at one mean-value k-point, away from Γ, VASP relaxed eight defect structures with PBEsol, and then, with r²SCAN+rVV10, the best at each charge that the defect held. A relaxation stops, often at its first step in the second functional, once it is predicted to gain under 4 meV more in the first or 8 meV in the second, and that gain is counted. One that runs out of steps may have up to 50 meV left. The size correction (after Kumagai and Oba) uses a static permittivity of 4.7 to 6.4 by axis. Of two sites it is on the one that is lowest at a charge of 0, by 0.27 eV in PBEsol. Its other charges were started only there, and on another site its levels may differ.", "VASP then ran HSE06 on two of the defect's structures and on the perfect cell, with the atoms held. Those are the states that were stable in r²SCAN or might become so, and the hybrid hasn't tested any other charge. The valence-band top is the perfect cell's highest level, moved by r²SCAN's step from its k-point to the true top, and the gap of 2.7 eV is HSE06's by our DFT code.", "The defect is neutral at every Fermi level, with no level found in the gap. No positive state was found to be stable in the gap. No negative state was found to be stable in the gap (though the crossing (0/−1) lies only 0.42 eV inside the conduction band).", "Counting from the valence-band top, the study from r²SCAN+rVV10's energies, in the same gap, has no level in the gap.", "At a charge of 0, one S atom nearby moves 1.0 Å, to lie between two empty sites, and then has 9 Rb at 3.32 to 3.77 Å.", "HSE06 often makes so wide a gap too narrow, by a few tenths of an eV or, in the widest, by over 2 eV, so levels may lie further from one edge or both than is given, and one just inside the true gap may be missed.", "Another form of this crystal is 1 meV per atom lower, so this one may be unstable to a distortion that this supercell can't hold."]}, "run_times": {"this_property": ["Our DFT code, r²SCAN single point, 2 runs (12 atoms): 10 s (36 k-points) and 16 s (175 k-points) on 4 vCPUs (AMD EPYC).", "Our DFT code, r²SCAN single point with band energies (12 atoms, 36 k-points, bands at 45 k-points): 9 s on 16 vCPUs (AMD EPYC).", "Our DFT code, r²SCAN single point with band energies, 2 runs (12 atoms, 36 k-points): 13 s (bands at 13 k-points) and 15 s (bands at 11 k-points) on 4 vCPUs (AMD EPYC).", "Our DFT code, HSE06 single point (12 atoms, 36 k-points): 38 s on 16 vCPUs (AMD EPYC).", "Our DFT code, r²SCAN single point with band energies (12 atoms, 80 k-points, bands at 4 k-points): 12 s on 4 vCPUs (AMD EPYC).", "Our DFT code, r²SCAN DFPT Γ-point phonons, permittivity and Born charges with their ground state (12 atoms, 45 k-points, further k-points of its own for the field's response): 40 s on 16 vCPUs (AMD EPYC).", "pydefect, finite-size charge corrections, 8 runs: 2 to 5 s each on 4 vCPUs, summing to 19 s.", "Its runs, timed or not, include those on the perfect crystal, and the semilocal search for the defect's structures."]}}